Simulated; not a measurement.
{"formula": "Sc8In", "space_group": "I4/mmm", "property": "orbital make-up of the electronic states", "method": {"name": "r²SCAN, with Löwdin's projections of the states", "program": "our DFT code", "known_error": "In our tests on 61 crystals, our DFT code and VASP agreed within 0.05 eV on a centre and 1 point on a share nine times in ten, but another choice of orbitals often changes a share by 10 to 60% of itself, and typically moves a centre by 0.1 eV, or by 0.3 for an early metal's d and 0.7 for a metal's p."}, "notes": ["Our DFT code projects the states on free atoms' orbitals, made orthogonal by Löwdin's method, and our own script averages over energy, so counts and shares are approximate.", "A shell's centre is the mean energy of the middle 80% of its filled states, over all its element's atoms, and its marks are the means around their 10% and 90% points. Its count includes its share of the bonds, so a formally empty shell has one too.", "Energies are from the Fermi level, and states are counted down to −17 eV. A shell may have gaps between its marks, so its centre is a mean and needn't be a level. Weight in a distant band can pull a mark far out, and the centre too.", "Densities of states are of both spins, and are converged to about 5%, except beside narrow peaks and in dips. Those at the Fermi level are averaged over about 0.1 eV, so beside a steep edge they take in its tail.", "The rest of the states lies in shells that aren't named, such as most elements' outer s, or in no orbital, as between the atoms. Most metals' empty p shells aren't projected on, so their neighbours' counts and shares take in part of that weight.", "The d shell of Sc is wide enough to take in part of the neighbours' states, so its weight in the filled states and at the Fermi level can be too high.", "These states are calculated without spin–orbit coupling, which would split In 5p."], "caution": "The crystal's structure or ground state is in some doubt; see the notes after the results.", "values": {"filled_shells": {"Sc 3d": {"electrons_per_atom": 1.8, "centre_eV": -0.95, "lower_mark_eV": -2.3, "upper_mark_eV": -0.2}, "In 5s": {"electrons_per_atom": 1.3, "centre_eV": -5.81, "lower_mark_eV": -6.7, "upper_mark_eV": -3.1}, "In 5p": {"electrons_per_atom": 3.0, "centre_eV": -1.91, "lower_mark_eV": -3.6, "upper_mark_eV": -0.6}}, "states_at_the_fermi_level_per_eV_per_atom": 1.04, "mean_states_per_eV_per_atom_in_ranges_from_the_fermi_level": {"−1.5 to 0 eV": 1.12, "−0.3 to 0 eV": 0.87, "0 to 0.3 eV": 1.4, "0 to 1.5 eV": 1.51}, "shares_at_the_fermi_level_percent": {"Sc 3d": 88, "In 5p": 2, "the rest": 10}, "states_at_the_fermi_level_per_eV_per_atom_of_its_element": {"Sc 3d": 1.03, "In 5s": 0.007, "In 5p": 0.2}}, "structure": {"cell": {"a": 9.921, "c": 4.461}, "sites": [["Sc", "8h", 0.338, 0.338, 0], ["Sc", "8i", 0.3333, 0, 0], ["In", "2a", 0, 0, 0]], "relaxed_in": "r²SCAN", "starting_structure": "a calculated one from the Alexandria database"}, "ground_state": {"method": "r²SCAN", "program": "our DFT code", "energy_above_hull_meV_per_atom": 73, "magnetic_order": "antiferromagnetic", "kind_of_order_is_decided_in_this_method": false}, "notes_on_the_results": {"notes": ["Within 1.5 eV of the Fermi level the density of states, per eV and atom and averaged over about 0.1 eV, is highest (1.76) at +1.10 eV. Within 1.5 eV of the Fermi level it is lowest (0.79) at −0.15 eV.", "The remaining notes are on the crystal's structure and ground state.", "The magnetic order is undecided, since the lowest states are too close to rank with confidence. DFT often gives a metal weak moments that the real one lacks, so this one's may not be real.", "In its magnetic order, a distortion shifts atoms by up to 0.03 Å, which is averaged out in the structure that is given."]}, "run_times": {"this_property": ["Our DFT code, r²SCAN single point with density of states (36 atoms, 4×4×4 k-mesh, 392-point k-mesh for the density of states, spin-polarised): 3.7 min on 16 vCPUs (AMD EPYC)."]}}